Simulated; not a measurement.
{"formula": "Ni3PdO", "space_group": "Pm-3m", "property": "magnetic ground state among collinear orders", "method": {"name": "r²SCAN", "program": "dft", "known_error": "On metals of V to Ni other than oxides and halides in our tests, it told rightly whether a magnet has a net moment or is an antiferromagnet in 82 of 96, made strong magnets' net moments 14% too large on average, and gave moments to 13 of 22 that have no magnetic order. Its competing phases and elements may have used any of our builds. Put on one zero, their energies agreed within 0.13 meV per atom in nine of ten, but about one magnetic run in fifty ended in another state."}, "notes": ["The moments are spins alone, and a site's is that within a sphere whose radius is about 0.4 of its atom's shortest bond.", "Moments that are too large can reverse the polarisation's sign, as they do in iron.", "In our tests r²SCAN made most magnetic metals' net moments too large, a few by over half. A weak moment can be several times too large, and even a large one may not be real."], "caution": "Some of these results are doubtful; see the notes after them.", "values": {"magnetic_order": "ferromagnetic", "kind_of_order_is_decided_in_this_method": false, "net_moment_μB_per_formula_unit": 1.87, "magnetisation_T": 0.39, "site_moments_μB": {"Ni": 0.59, "Pd": 0.28}, "spin_polarisation_at_fermi_level_percent": -78, "list_of_orders": [{"order": "parallel spins", "energy_meV_per_magnetic_atom": 0}, {"order": "spins opposed in 2/3 of the Ni–Ni pairs at 2.70 Å and none of the bridged Ni–Ni pairs at 3.81 Å (0.7 μB on Ni and 0.1 μB on Pd)", "energy_meV_per_magnetic_atom": 3.1}, {"order": "spins opposed in 1/4 of the Ni–Ni pairs at 2.70 Å and half of the bridged Ni–Ni pairs at 3.81 Å (0.1 μB on Pd)", "energy_meV_per_magnetic_atom": 17.8}, {"order": "spins opposed in half of the Ni–Ni pairs at 2.70 Å and all of the bridged Ni–Ni pairs at 3.81 Å (no moment on Pd)", "energy_meV_per_magnetic_atom": 19.8}]}, "structure": {"cell": {"a": 3.813}, "sites": [["Ni", "3c", 0, 0.5, 0.5], ["Pd", "1a", 0, 0, 0], ["O", "1b", 0.5, 0.5, 0.5]], "relaxed_in": "r²SCAN", "starting_structure": "a calculated one from the Alexandria database"}, "ground_state": {"method": "r²SCAN", "program": "dft", "energy_above_hull_meV_per_atom": 259}, "notes_on_the_results": {"notes": ["By their coarse meshes of k-points, the list's energies can be several meV off.", "The polarisation is averaged over about 0.1 eV, and is negative since it favours the minority spin.", "The magnetic order is undecided, since the lowest states are too close to rank with confidence. One of them has a net moment of 1.0 μB per formula unit, and the values are for another. The pairs that O bridges at over 140° are Ni–O–Ni at 3.81 Å (180°).", "No state is clearly lower than this one, of those found from 11 collinear starts. The list's distances and energies, per Ni, are from rougher runs with fewer k-points, on the structure relaxed from parallel spins. With the two compared states relaxed and with the full k-points, the best other state lies 0.1 meV per Ni lower. That is so slight that parallel spins are shown by convention. The list leaves out further states, from +26 up."]}}